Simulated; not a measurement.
{"formula": "Rb4AgAuBi2", "space_group": "C2/m", "property": "refractive index and optical absorption", "method": {"name": "r²SCAN with spin–orbit coupling, by independent particles, with the shift that would give HSE06's gap without the coupling, and without excitons, local fields or phonons", "program": "dft", "known_error": "In our tests it missed 15 measured gaps of compounds of Tl, Pb or Bi by 0.4 eV on average, mostly too low, and eight refractive indices were 4% too high."}, "notes": ["Each transition is smeared by 0.1 eV, which limits how well an onset is placed.", "The remaining notes are on the crystal's structure and ground state.", "The gap in r²SCAN+rVV10 is typically 20 to 30% too narrow, by our tests.", "With spin–orbit coupling a gap in r²SCAN+rVV10 is usually too narrow, so it needn't be nearer the real one than the gap without."], "caution": "Some of these results are doubtful; see the notes after them.", "values": {"refractive_index_at_long_wavelengths": 2.83, "electronic_permittivity": 7.99, "refractive_index_at_589_nm": 3.83, "refractive_index_at_589_nm_by_polarisation": {"along b": 2.74, "at 11° from c": 3.89, "at 11° from a": 4.64}, "birefringence_at_long_wavelengths": 0.655, "birefringence_at_589_nm": 1.907, "abbe_number": null, "onset_of_direct_absorption_at_1_per_μm_eV": 1.63, "onset_above_band_gap_eV": 0.46, "onset_of_direct_absorption_at_10_per_μm_eV": 1.87, "direct_absorption_at_589_nm_per_μm": 26, "efficiency_of_an_ideal_solar_cell_0.5_μm_thick_by_direct_absorption_percent": 20.5}, "structure": {"cell": {"a": 8.236, "b": 11.052, "c": 6.693, "beta": 90.45}, "sites": [["Rb", "8j", 0.1674, 0.3308, 0.7452], ["Ag", "2a", 0, 0, 0], ["Au", "2c", 0, 0, 0.5], ["Bi", "4i", 0.2659, 0, 0.7514]], "relaxed_in": "r²SCAN+rVV10", "starting_structure": "a calculated one from the Open Quantum Materials Database"}, "ground_state": {"method": "r²SCAN+rVV10", "program": "dft", "energy_above_hull_meV_per_atom": 0, "magnetic_order": "none"}, "notes_on_the_results": {"notes": ["Every transition is moved up by 0.19 eV, which without the coupling would make the least direct gap 1.49 eV, as in HSE06. The coupling narrows r²SCAN's least direct gap by 0.04 eV, to 1.27 eV, which the shift makes 1.45 eV. It narrows r²SCAN's band gap by 0.28 eV, and the same change turns the 1.45 eV in HSE06 into 1.17 eV.", "The absorption at 589 nm is rough: near that height above the edge, a sum on this k-mesh without the coupling is up to 100% off the converged absorption. The absorption that is given below without the coupling is the converged one.", "The polarisations' onsets lie close together: their spread, from where one reaches 1 per μm to where all do, is 0.05 eV.", "Up to 8 eV, the mean ε₂, smoothed by 0.1 eV, has a peak of 13 at 2.4 eV.", "Light of 589 nm lies above the direct gap, so the index there is the real part of a complex one, which we haven't tested and which can change fast with the wavelength. The mean index doesn't rise from 656 nm to 486, where it is 4.05 and 3.04, so it has no Abbe number.", "Sunlight (AM1.5G) offers 41.6 mA/cm² above the band gap of 1.17 eV, of which a film 500 nm thick on a mirror, with no reflection at its front, absorbs 25.8 by direct transitions. With only the radiative loss of a perfect absorber with that gap, a film's efficiency would be 20.5%.", "Without the coupling, by the same functional and shift, absorption would reach 1 per μm at 1.95 eV, which is 0.50 eV above its band gap of 1.45 eV; the spread between polarisations would be 0.28 eV; at 589 nm the absorption would be 4.8 per μm and the index 4.29; a film's efficiency would be 19.2%."]}, "run_times": {"this_property": ["r²SCAN single point, 2 runs (8 atoms): 11 s (36 k-points) and 27 s (144 k-points) on 4 vCPUs (Intel Xeon).", "r²SCAN single point with band energies, 2 runs (8 atoms, 36 k-points): 15 s (bands at 20 k-points) and 28 s (bands at 75 k-points) on 4 vCPUs (Intel Xeon).", "HSE06 single point with band energies (8 atoms, 60 k-points, bands at 4 k-points): 13 s on 16 vCPUs (AMD EPYC).", "r²SCAN+SOC single point with band energies (8 atoms, 36 k-points, with a search for the band edges over many further k-points): 11 s on 16 vCPUs (AMD EPYC).", "r²SCAN+SOC single point with independent-particle optics (8 atoms, 36 k-points, 972-point k-mesh for the optics, 208 bands): 2.8 min on 16 vCPUs (AMD EPYC).", "r²SCAN single point with independent-particle optics (8 atoms, 36 k-points, 972-point k-mesh for the optics, 104 bands): 44 s on 16 vCPUs (Intel Xeon).", "r²SCAN single point with independent-particle optics (8 atoms, 64 k-points, 104 bands, k·p interpolation between the k-points): 91 s on 4 vCPUs (Intel Xeon).", "Together these used 75 vCPU-minutes."]}}